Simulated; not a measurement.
{"formula": "NaSbS2", "space_group": "C2/m", "property": "lattice thermal conductivity", "of": {"temperature_K": 300}, "method": {"name": "harmonic phonons by finite displacements in r²SCAN", "program": "Our DFT code for the forces and phonopy 4.13 for the interpolation, with our own scripts for the force constants and sums", "known_error": "In our tests of r²SCAN, 11 of 136 crystals with a measured structure had an imaginary mode, and in 7 crystals whose lowest mode was at 20i to 73i cm⁻¹, VASP's lay within 9 cm⁻¹ of it."}, "notes": ["The values leave out spin–orbit coupling.", "The remaining notes are on the crystal's structure and ground state.", "A real form can lie above another if it is made at high pressure or temperature. DFT can also misrank two forms, as r²SCAN puts rutile above anatase, and hcp Co above bcc."], "caution": "Some of these results are doubtful; see the notes after them.", "values": {"conductivity_W_per_m_K": null}, "structure": {"cell": {"a": 12.773, "b": 5.571, "c": 5.897, "beta": 116.07}, "sites": [["Na", "4i", 0.1268, 0, 0.374], ["Sb", "4i", 0.3668, 0, 0.084], ["S", "4i", 0.1371, 0, 0.8767], ["S", "4i", 0.3786, 0, 0.6862]], "relaxed_in": "r²SCAN", "starting_structure": "a calculated one from the Materials Project"}, "ground_state": {"method": "r²SCAN", "program": "our DFT code", "energy_above_hull_meV_per_atom": 27, "magnetic_order": "none"}, "notes_on_the_results": {"notes": ["No conductivity was calculated, since the Boltzmann equation needs every phonon to be real.", "There are imaginary modes at 4 of the 6 wavevectors that were calculated. The lowest calculated mode is 166i cm⁻¹ at Γ. It has 80% of its kinetic energy on S and 20% on Sb, and moves the atoms mostly along b. S moves furthest. So the crystal would distort at 0 K, unless zero-point motion prevents it. Heat can make such a structure stable, which harmonic phonons can't show.", "The remaining notes are on the crystal's structure and ground state.", "The crystal lies 27 meV per atom above another structure of this formula, one from the Materials Project in space group C2/c.", "Without spin–orbit coupling, a narrow gap in r²SCAN of a compound of Sb, Te, Hg or Tl can be too wide as well as too narrow."]}, "run_times": {"this_property": ["Our DFT code, r²SCAN single point, 17 runs (8 atoms, 128 k-points): 12 to 18 s each on 4 vCPUs (AMD EPYC), summing to 4.5 min.", "Our DFT code, r²SCAN single point, 48 runs (16 atoms, 64 k-points): 8 to 13 s each on 16 vCPUs (AMD EPYC), summing to 8.3 min.", "Our DFT code, r²SCAN DFPT permittivity and Born charges with their ground state (8 atoms, 200 k-points, 1,350-point k-mesh for the density and further k-points of its own for the field's response): 38 s on 16 vCPUs (AMD EPYC).", "phonopy, phonon spectrum and thermal properties from given force constants (8 atoms): 2 s on 4 vCPUs (Intel Xeon).", "phonopy, phonon density of states from given force constants (8 atoms): 2 s on 4 vCPUs (Intel Xeon).", "Together these used 2.7 vCPU-hours."]}}